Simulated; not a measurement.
{"formula": "Sc2NiAu", "space_group": "Fm-3m", "property": "Mössbauer parameters", "of": {"nucleus": "197Au"}, "method": {"name": "r²SCAN", "program": "dft", "known_error": "In our tests on ten salts, and no alloy, its splittings missed the measured ones by 0.4 mm/s on average, and by as much where they were small."}, "notes": ["The parameters are for atoms at rest. They are calculated with harder PAW data than usual. Velocities are for the γ ray of 77.3 keV.", "The line was fitted to shifts from −1.47 to +2.45 mm/s, so one outside that range may be further off.", "The values leave out spin–orbit coupling."], "structure": {"cell": {"a": 6.556}, "sites": [["Sc", "8c", 0.25, 0.25, 0.25], ["Ni", "4a", 0, 0, 0], ["Au", "4b", 0.5, 0.5, 0.5]], "relaxed_in": "r²SCAN", "starting_structure": "a calculated one from the Alexandria database"}, "values": {"sites": {"Au": {"isomer_shift_mm_per_s": null, "quadrupole_splitting_mm_per_s": 0}}}, "ground_state": {"method": "r²SCAN", "program": "dft", "energy_above_hull_meV_per_atom": 45, "magnetic_order": "none"}, "notes_on_the_results": {"notes": ["At Au the isomer shift comes out as +6.42 mm/s.", "By Löwdin's projections, Au's d orbitals hold 9.55 electrons. These counts move charge from anions to cations, so they compare only between sites with like neighbours, and to about 0.03 electron.", "The isomer shift is against a source in Pt, from the density at the nucleus by a straight line that is fitted to the measured shifts of 12 sites. It misses those by nearly a fifth of their range, so the shift isn't given as a value."]}, "run_times": {"this_property": ["r²SCAN single point with electric field gradients, 2 runs (4 atoms, 800 eV cutoff): 38 s (18×18×18 k-mesh) and 61 s (24×24×24 k-mesh) on 4 vCPUs (Intel Xeon).", "r²SCAN single point (4 atoms, 14×14×14 k-mesh): 18 s on 4 vCPUs (Intel Xeon).", "Together these used 7.8 vCPU-minutes."]}}